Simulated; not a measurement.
{"step": "Al(CH3CH(CH2)CH3)(Cp)* → Al(CH3CH(CH2)CH3)* + (Cp)*", "abbreviations": {"CH3CH(CH2)CH3": "isobutyl, C4H9", "Cp": "cyclopentadienyl, C5H5"}, "face": "RuAl(110)", "about": "Part of a network of reactions for the thermal atomic layer deposition of RuAl on itself. The slab was cut from the crystal at rev-vdW-DF2's lattice (a = 2.993 Å), and is 6.3 Å thick, with its lowest 50% of atoms held and Al and Ru outermost. In rev-vdW-DF2 its surface energy is 42% above that of the lowest face that was tried, (100), at chemical potentials midway between those of the film's equilibria with its two neighbouring solids. In rev-vdW-DF2's tests of this slab with Cl, CO and an adatom, a finer k-mesh than the energies' moved an energy of adsorption by up to 0.007 eV (0.4%), a wider cell (where the site was the same) by 0.01 eV (0.6%), and more held layers by 0.05 eV (2.7%), where the percentages are of those energies' mean size. The clean slab has no moment in rev-vdW-DF2, but r²SCAN+rVV10 has a magnetic state that is 1 meV an atom lower, which isn't used.", "method": "Plane-wave PAW DFT in our DFT code. rev-vdW-DF2 made the structures and vibrations, from starts that learned potentials proposed, and r²SCAN+rVV10, optB88-vdW and RPBE are single points on those structures. optB88-vdW is close kin to rev-vdW-DF2, so their agreement shows little, and RPBE has no dispersion, so it binds large fragments too weakly. A star marks what is adsorbed. Each fragment is alone in its cell on a clean face, where a film that grows is crowded and rough. Energies are electronic, with no zero-point energy unless they say so. The slab is Al56Ru56, with its lowest 56 atoms held, in a cell of 1.77 nm² by 25 Å, with a dipole correction. Its k-mesh is 2×2 shifted for structures and 3×3 shifted for energies, which are extrapolated from a Gaussian smearing of 0.2 eV. Each energy had a search for lower electronic states. rev-vdW-DF2's also tested for a magnet, and the other methods have spin only where it found one. Wavenumbers are with the slab held still, so by the reduced mass the stretch of a bond to one of its atoms is too low, by up to about half where that atom is much the lighter. Reactants and products are each at their lowest found, and apart, from runs that aren't among those timed here. Atoms count as bonded within 1.22 times the sum of their covalent radii plus 0.1 Å, and hollows of different stacking aren't told apart.", "search": "The learned potential PET-MAD began 32 scans, and refined the lowest, which it also tried at 24 other places. Another learned potential climbed from 32 copies of the lowest tops. DFT tried 2 of the lowest paths, and a lower one may exist. Moves between sites and conformers are taken to be faster than the step. One calculator jumped between all these structures, which is the likely cause of any warning on its trajectory's energy.", "known_errors": ["Against 15 barriers of small molecules on Ru, Rh, Ir and NiAl, derived from measurements (three are those of functionals that match molecular beams, one of them RPBE), the mean absolute error was 0.41 eV (46% of the mean size) in rev-vdW-DF2, 0.50 (55%) in r²SCAN+rVV10, 0.35 (39%) in optB88-vdW and 0.16 (18%) in RPBE. On average rev-vdW-DF2 put the 7 from the gas 0.56 eV (77%) too low, the 5 splittings on the surface 0.29 eV (31%) too low and the 3 recombinations 0.28 eV (22%) too high. In rev-vdW-DF2, 29 differences between them of over 0.2 eV (0.87 on average) were 58% off, and 86% had the right sign. So rev-vdW-DF2 missed our pass mark (0.2 eV and 25%, with differences under 50% off and 85% right in sign). RPBE met it. Trends between faces are barely tested. No measured case had a halogen, a precursor or a large ligand, or was on Mo or a silicide.", "In all 26 whole reactions that were checked against tabulated enthalpies (of metal halides, carbonyls and RuO₄), all four methods put the way from the gaseous precursor to the film too far uphill, by a mean 1.6 to 1.9 eV a molecule (47% to 57% of the mean size). Their spread doesn't show this error, and how it's shared among the steps is unknown.", "A random 162 steps were searched again on PET-MAD alone, about three times as hard and from another seed. In rev-vdW-DF2 its top was over 0.1 eV lower (about 14% of a typical barrier) in 24, and that much higher in 11. Only 10 of the lower ones were converged saddles that lead to the products, and those were at most 0.5 eV lower.", "As a test of the program alone, VASP made r²SCAN+rVV10 single points on the same structures for 1099 steps of smaller fragments without spin. Its barriers differed from our DFT code's by a mean 0.004 eV (0.6% of their mean size), and by at most 0.03."], "outcome": "The top is a saddle that was converged on DFT's forces, with a negative curvature along its mode. DFT relaxations from its two sides gave the structures before and after it. Those could stop at 0.05 eV/Å, so either may be a shelf and no true minimum.", "top_above_the_reactants_eV": {"rev-vdW-DF2": 0.11, "r²SCAN+rVV10": 0.14, "optB88-vdW": 0.1, "RPBE": 0.07, "range": "0.07 eV, 67% of their mean size (0.04 eV without RPBE)"}, "reaction_energy_eV": {"rev-vdW-DF2": -0.41, "r²SCAN+rVV10": -0.55, "optB88-vdW": -0.36, "RPBE": -0.58, "range": "0.22 eV, 46% of their mean size (0.19 eV without RPBE)", "signs": "agree"}, "rates": {"about": "By transition-state theory, at kT/h over the highest in free energy of the top and the two sides, with no tunnelling, diffusion or count of equivalent paths. Where two fragments meet, a constant is per site, and is to be multiplied by both coverages. The adsorbate's atoms vibrate harmonically on a rigid slab, with imaginary modes and those under 50 cm⁻¹ raised to that, which understates the entropy of what is loosely bound.", "°C": [200, 300, 400], "forward": {"rev-vdW-DF2_zero_point_change_to_the_top_eV": -0.02, "rev-vdW-DF2_prefactor_over_the_top_at_300_°C_per_s": "9.2e+12", "log10_rate_constant_per_s": {"rev-vdW-DF2": [11.9, 12.2, 12.3], "r²SCAN+rVV10": [11.6, 11.9, 12.1], "optB88-vdW": [12.0, 12.2, 12.4], "RPBE": [12.3, 12.5, 12.6], "range": [0.7, 0.6, 0.5], "range_without_RPBE": [0.4, 0.3, 0.3]}}, "backward": {"rev-vdW-DF2_zero_point_change_to_the_top_eV": -0.02, "rev-vdW-DF2_prefactor_over_the_top_at_300_°C_per_s": "2.7e+12", "log10_rate_constant_per_s": {"rev-vdW-DF2": [7.1, 8.1, 8.7], "r²SCAN+rVV10": [5.2, 6.5, 7.4], "optB88-vdW": [7.7, 8.5, 9.1], "RPBE": [5.7, 6.9, 7.7], "range": [2.5, 2.0, 1.7], "range_without_RPBE": [2.5, 2.0, 1.7]}}}, "in_rev-vdW-DF2": {"apart": {"Al(CH3CH(CH2)CH3)(Cp)*": "Al to 2 Al and 2 Ru; C to 1 Al; C to 1 Ru (×4)", "Al(CH3CH(CH2)CH3)*": "Al to 2 Al and 2 Ru", "(Cp)*": "C to 1 Al and 1 Ru (×2); C to 1 Ru (×3)"}, "along_the_path": {"before": {"eV_against_the_top_on_the_structures_mesh": -0.09, "parting_Al1–C15_Å": 2.25, "bonded": "Al to 2 Al and 2 Ru; C to 1 Al; C to 1 Ru (×4)"}, "top": {"eV_against_the_top_on_the_structures_mesh": 0.0, "parting_Al1–C15_Å": 2.8, "bonded": "Al to 2 Al and 2 Ru; C to 1 Al; C to 1 Ru (×4)"}, "after": {"eV_against_the_top_on_the_structures_mesh": -0.52, "parting_Al1–C15_Å": 3.46, "bonded": "Al to 2 Al and 2 Ru; C to 1 Ru (×4); C to 1 Al and 1 Ru"}}, "at_the_top": {"bonds_to_the_slab_Å": {"Al1–Ru(s)": [2.47, 2.48], "Al1–Al(s)": [2.74, 2.83], "C15–Al(s)": [2.28], "C17–Ru(s)": [2.27], "C19–Ru(s)": [2.27], "C21–Ru(s)": [2.28], "C23–Ru(s)": [2.26]}, "own_bonds_Å": {"Al1–C2": 1.99, "C2–C5": 1.54, "C5–C7": 1.53, "C5–C11": 1.53, "C15–C17": 1.48, "C17–C19": 1.43, "C19–C21": 1.49, "C15–C23": 1.48, "C21–C23": 1.43}, "bader_charge_e": 0.26, "bader_charges_e": {"Al1": 1.75, "C2": -0.67, "C5": 0.09, "C7": 0.01, "C11": 0.01, "C15": -0.41, "C17": -0.12, "C19": -0.17, "C21": -0.18, "C23": -0.12}, "work_function_eV": {"clean": 4.91, "with_it": 4.46}, "d_band_centre_of_the_bonded_atoms_when_clean_eV": -0.83, "largest_move_of_a_slab_atom_Å": 0.14, "wavenumbers_cm-1": "118i 44 50 71 96 100 112 130 149 194 227 233 253 294 296 304 350 368 483 512 550 580 629 695 734 754 757 768 787 869 887 901 923 930 941 944 970 992 1002 1023 1035 1145 1163 1176 1206 1236 1277 1283 1311 1329 1346 1352 1363 1388 1428 1437 1447 1453 2868 2899 2901 2915 2939 2969 2978 2995 2996 2999 3072 3081 3098 3102", "structure_Å": "Al1 0.00 0.00 1.86; C2 -0.21 0.43 3.79; H3 -0.27 1.54 3.81; H4 0.74 0.18 4.31; C5 -1.41 -0.18 4.55; H6 -1.32 0.13 5.61; C7 -1.39 -1.71 4.51; H8 -0.45 -2.11 4.90; H9 -2.22 -2.13 5.09; H10 -1.51 -2.06 3.47; C11 -2.73 0.36 4.01; H12 -3.58 -0.01 4.60; H13 -2.76 1.46 4.02; H14 -2.89 0.03 2.97; C15 1.57 -2.27 2.30; H16 1.12 -1.65 3.08; C17 3.05 -2.28 2.22; H18 3.65 -1.50 2.67; C19 3.49 -3.64 2.12; H20 4.44 -3.99 2.53; C21 2.28 -4.52 2.11; H22 2.31 -5.53 2.52; C23 1.13 -3.68 2.22; H24 0.19 -4.00 2.68; Al(s) -1.22 1.70 -0.05; Al(s) 1.21 -1.72 0.11; Ru(s) 1.28 0.93 -0.03; Ru(s) -1.33 -0.91 -0.02; Ru(s) 3.72 -2.65 0.09; Ru(s) 1.25 -4.40 0.09"}}, "notes": ["Whatever has over nine atoms other than H is in a wider cell than the rest. Each energy is taken against its own cell's clean slab."], "doubts": ["Some of these results are doubtful; see the notes after them."], "notes_on_the_results": {"doubts": ["Al(CH3CH(CH2)CH3)(Cp)* has a ring that lies on the slab, and holds its Al by only one carbon, so it's well on the way to splitting."]}, "run_times": ["a search for a fragment's poses with the learned potential PET-MAD (136 atoms): 1,370 s on 16 vCPUs (AMD EPYC).", "a search for a step's saddles with the learned potential PET-MAD (136 atoms): 1,296 s on 16 vCPUs (AMD EPYC).", "rev-vdW-DF2 search for a saddle and its ends in our DFT code, with the learned potential PET-MAD choosing the steps (136 atoms): 1,875 s on 16 vCPUs (Intel Xeon).", "rev-vdW-DF2 relaxation of a slab in our DFT code (112 atoms): 59 s on 16 vCPUs (Intel Xeon).", "rev-vdW-DF2 single point on a slab in our DFT code, with a search for lower electronic states, 3 runs (112 to 136 atoms): 43 to 1,091 s each on 16 vCPUs (AMD EPYC, Intel Xeon).", "r²SCAN+rVV10 single point on a slab in our DFT code, with a search for lower electronic states, 2 runs (112 to 136 atoms): 177 to 624 s each on 16 vCPUs (AMD EPYC, Intel Xeon).", "optB88-vdW single point on a slab in our DFT code, with a search for lower electronic states, 2 runs (112 to 136 atoms): 94 to 302 s each on 16 vCPUs (AMD EPYC, Intel Xeon).", "RPBE single point on a slab in our DFT code, with a search for lower electronic states, 2 runs (112 to 136 atoms): 69 to 81 s each on 16 vCPUs (AMD EPYC).", "searches for saddles and their ends with a learned potential, and not DFT (136 atoms): 42 s on one shared H100.", "rev-vdW-DF2 force constants of an adsorbate by finite differences in our DFT code, 4 runs (136 atoms): 859 to 1,920 s each on 16 vCPUs (AMD EPYC, Intel Xeon)."]}